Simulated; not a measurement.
{"formula": "Re2C", "space_group": "P6_3/mmc", "property": "the elastic constants, and the bulk, shear and Young's moduli", "method": {"name": "small strains, starting from the crystal as relaxed in revTPSS", "program": "VASP 6.6.1", "run_in": "revTPSS", "as_run": ["VASP strained the relaxed crystal, in revTPSS."], "in_general": "The cell is strained slightly along each independent direction, its atoms are relaxed, and the elastic constants are read from the stresses, in the ground state's own method and magnetic order. The moduli are Hill's means for a dense polycrystal at 0 K. They say how a perfect crystal gives at first, and nothing of when it yields or breaks. Our DFT code, VASP or ABINIT gives the forces and stresses, and our own scripts fit the constants to them. Outside our DFT code they also relax the atoms, and they correct VASP's stress for its cutoff."}, "notes": ["VASP strained the relaxed crystal, in revTPSS."], "values": {"bulk_modulus_in_GPa": 432, "shear_modulus_in_GPa": 287, "Young's_modulus_in_GPa": 705}, "structure": {"cell": {"a": 2.833, "c": 9.83}, "sites": [["Re", "4f", "1/3", "2/3", 0.6081], ["C", "2c", "1/3", "2/3", 0.25]], "relaxed_in": "revTPSS", "starting_structure": "a calculated one from the Materials Project"}, "notes_on_the_results": {"notes": ["Elastic constants in GPa (atoms relaxed under strains of about 2%, x along a and y in the plane of a and b): C₁₁ = 775, C₁₂ = 242, C₁₃ = 218, C₃₃ = 1001, C₄₄ = 278.", "A polycrystal, by Hill's mean: bulk modulus 432 GPa, shear modulus 287 GPa, Young's modulus 705 GPa, Poisson's ratio 0.23."]}, "run_times": {"this_calculation": ["The learned potential PET-OMat, finite-difference Hessian to precondition DFT's relaxation, 4 runs (6 atoms): 8 s each on 4 vCPUs (Intel Xeon), summing to 32 s.", "VASP, revTPSS relaxation in a fixed cell for the elastic constants, 2 runs (6 atoms, 4,032 k-points, 3 steps): 3.7 to 7.0 min each on 16 vCPUs (AMD EPYC).", "VASP, revTPSS relaxation in a fixed cell for the elastic constants, 2 runs (6 atoms, 4,032 k-points, 3 steps): 11 to 13 min each on 32 vCPUs.", "Together these used 15 vCPU-hours."]}}